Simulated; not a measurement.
{"formula": "PrBr3", "space_group": "P6_3/m", "property": "infrared spectrum", "method": {"name": "r²SCAN+rVV10, from the harmonic vibrations at Γ and the Born charges, with the response to a field in r²SCAN", "program": "our DFT code", "known_error": "In our tests of r²SCAN on 200 measured infrared and Raman lines of 41 crystals, half of the frequencies were within 1.6% and nine in ten within 7%, soft ones worst, but no intensity was compared with a measurement; none of those tests used our PAW files with 4f in the core."}, "notes": ["Only a few kinds of bond are examined in naming a mode's motion, so it may also stretch others.", "The lines are at their harmonic, transverse frequencies. Stability away from Γ wasn't calculated. Intensities are areas, averaged over directions and for a mole of the formula as it's written. A relative one has the largest as 100, and is null where symmetry forbids the line. Brackets give the direction of the field that is absorbed. Only the main shares of the kinetic energy are given.", "The remaining notes are on the crystal's structure and ground state.", "Pr is calculated as trivalent, with its 4f electrons held in the core, so their moment and levels are left out. Its PAW file is pslibrary's, regenerated with an added f projector that was set by agreement with VASP.", "The gap in r²SCAN+rVV10 is usually too narrow, but the 4f levels that are left out, above all Pr's and Tb's, can really lie inside a wide gap, and make the real one narrower still."], "caution": "Some of these results are doubtful; see the notes after them.", "values": {"infrared_active_lines": 3, "strongest_line_cm-1": 128, "its_intensity_km_per_mol": 212, "total_intensity_km_per_mol": 520, "highest_polar_longitudinal_frequency_cm-1": 190, "lines": [{"frequency_cm-1": 78, "symmetry": "E2g", "relative_intensity": null, "raman_active": true, "kinetic_energy": "Br 61%, Pr 39%"}, {"frequency_cm-1": 78, "symmetry": "Bu", "relative_intensity": null, "raman_active": false, "kinetic_energy": "Br 100%"}, {"frequency_cm-1": 79, "symmetry": "Bg", "relative_intensity": null, "raman_active": false, "kinetic_energy": "Pr 78%, Br 22%"}, {"frequency_cm-1": 112, "symmetry": "E2u", "relative_intensity": null, "raman_active": false, "kinetic_energy": "Br 100%"}, {"frequency_cm-1": 114, "symmetry": "Ag", "relative_intensity": null, "raman_active": true, "kinetic_energy": "Br 100%"}, {"frequency_cm-1": 119, "symmetry": "E1u (⊥ c)", "relative_intensity": 62, "raman_active": false, "kinetic_energy": "Br 75%, Pr 25%"}, {"frequency_cm-1": 122, "symmetry": "E1g", "relative_intensity": null, "raman_active": true, "kinetic_energy": "Br 100%"}, {"frequency_cm-1": 128, "symmetry": "Au (∥ c)", "relative_intensity": 100, "raman_active": false, "kinetic_energy": "Pr 63%, Br 37%", "motion": "stretches Pr–Br"}, {"frequency_cm-1": 138, "symmetry": "Ag", "relative_intensity": null, "raman_active": true, "kinetic_energy": "Br 100%"}, {"frequency_cm-1": 139, "symmetry": "E2g", "relative_intensity": null, "raman_active": true, "kinetic_energy": "Br 79%, Pr 21%"}, {"frequency_cm-1": 139, "symmetry": "E1u (⊥ c)", "relative_intensity": 83, "raman_active": false, "kinetic_energy": "Br 62%, Pr 38%", "motion": "stretches Pr–Br"}, {"frequency_cm-1": 143, "symmetry": "E2g", "relative_intensity": null, "raman_active": true, "kinetic_energy": "Br 60%, Pr 40%", "motion": "stretches Pr–Br"}, {"frequency_cm-1": 154, "symmetry": "Bg", "relative_intensity": null, "raman_active": false, "kinetic_energy": "Br 78%, Pr 22%", "motion": "stretches Pr–Br"}, {"frequency_cm-1": 165, "symmetry": "Bu", "relative_intensity": null, "raman_active": false, "kinetic_energy": "Br 100%"}]}, "structure": {"cell": {"a": 7.938, "c": 4.435}, "sites": [["Pr", "2c", "1/3", "2/3", 0.25], ["Br", "6h", 0.3842, 0.0859, 0.25]], "relaxed_in": "r²SCAN+rVV10", "starting_structure": "a measured one from the Crystallography Open Database"}, "ground_state": {"method": "r²SCAN+rVV10", "program": "our DFT code", "energy_above_hull_meV_per_atom": 0, "magnetic_order_without_4f_moments": "none"}, "notes_on_the_results": {"notes": ["By symmetry, the optical modes are 2Ag + E1g + 3E2g, seen in Raman spectra alone; Au + 2E1u, seen in infrared spectra alone; and 2Bg + 2Bu + E2u, seen in neither.", "The second strongest line, at 139 cm⁻¹, is 83% as strong as the strongest, so a small error could make them change places.", "The Born charges, as means over directions and each element's atoms, are 3.87 for Pr and −1.29 for Br. A line's dipole needn't follow from the mean Born charges, since their principal values run from −1.74 to −0.67 for Br.", "The remaining notes are on the crystal's structure and ground state.", "Only estimates put some other structures of this formula higher, so one may still be lower. They rest partly on a stored DFT result in VASP's r²SCAN, shifted by a fit to the scale of our DFT code's r²SCAN+rVV10, and partly on a structure that a learned potential relaxed, and DFT didn't."]}, "run_times": {"this_property": ["Our DFT code, r²SCAN+rVV10 finite-difference Γ-point phonons with their ground state (8 atoms, 45 k-points): 92 s on 16 vCPUs (AMD EPYC).", "Our DFT code, r²SCAN DFPT permittivity and Born charges with their ground state (8 atoms, 45 k-points, 96-point k-mesh for the field's response in a reduced basis, 288-point k-mesh for the sum of the electric susceptibility): 64 s on 4 vCPUs (AMD EPYC).", "Together these used 29 vCPU-minutes."]}}